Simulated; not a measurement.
{"formula": "Ba2NBr", "space_group": "R3m", "property": "band gap", "method": {"name": "HSE06, without phonons or spin–orbit coupling, but for the values that name the coupling", "program": "dft", "known_error": "In our tests on 150 semiconductors to which it gave 1 to 4 eV, HSE06 missed the measured gap by 0.3 eV on average, and was up to about 1 eV too narrow in ionic ones."}, "notes": ["Coordinates of k are in the reciprocal axes of the conventional cell."], "values": {"band_gap_eV": 2.26, "gap_type": "direct", "valence_top_at": "zone-boundary point k = (0, 0.5, 1)", "conduction_bottom_at": "zone-boundary point k = (0, 0.5, 1)", "least_direct_gap_eV": 2.26, "band_gap_with_spin_orbit_eV": 2.24}, "structure": {"cell": {"a": 4.067, "c": 23.817}, "sites": [["Ba", "3a", 0, 0, 0], ["Ba", "3a", 0, 0, 0.2094], ["N", "3a", 0, 0, 0.6052], ["Br", "3a", 0, 0, 0.4383]], "relaxed_in": "r²SCAN+rVV10", "starting_structure": "a calculated one from the Alexandria database"}, "ground_state": {"method": "r²SCAN+rVV10", "program": "dft", "energy_above_hull_meV_per_atom": 6, "band_gap_eV": 1.58, "magnetic_order": "none"}, "notes_on_the_results": {"notes": ["The gap with spin–orbit coupling is HSE06's, less the 0.02 eV that the coupling takes from the gap in r²SCAN on this structure.", "The remaining notes are on the crystal's structure and ground state.", "The crystal lies 6 meV per atom above another structure of this formula, one from our own calculations in space group P-3m1."]}, "run_times": {"this_property": ["HSE06 single point with band energies (4 atoms, 100 k-points, bands at 1 k-point): 11 s on 16 vCPUs (Intel Xeon).", "r²SCAN single point, 2 runs (4 atoms): 6 s (100 k-points) and 9 s (392 k-points) on 4 vCPUs (Intel Xeon).", "r²SCAN single point with band energies, 2 runs (4 atoms, 100 k-points): 6 s (bands at 16 k-points) and 10 s (bands at 68 k-points) on 4 vCPUs (Intel Xeon).", "r²SCAN+SOC single point with band energies (4 atoms, 100 k-points, with a search for the band edges over many further k-points): 18 s on 16 vCPUs (Intel Xeon).", "Together these used 9.8 vCPU-minutes.", "Of these, the runs added for a study of the band edges with spin–orbit coupling (methods run: r²SCAN, r²SCAN+SOC) used 6.9 vCPU-minutes.", "A calculation may also rest on runs that weren't added for it."]}}